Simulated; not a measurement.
{"formula": "Na2Co(SO4)2·4H2O", "space_group": "P2_1/c", "property": "relaxed structure and formation energy", "method": {"name": "r²SCAN+U (U = 2.3 eV on Co)", "program": "dft", "known_error": "On oxides and halides with a U in our tests, it missed measured formation enthalpies by 0.03 eV per atom and volumes by 1% on average. Its competing phases and elements may have used any of our builds. Put on one zero, their energies agreed within 0.13 meV per atom in nine of ten, but about one magnetic run in fifty ended in another state."}, "notes": ["A learned potential took the relaxation's first steps, and DFT finished it. No distortion of lower symmetry was looked for, except any that an order of spins or orbitals brings, so the crystal may be unstable against one.", "The hull is built from a list of measured and predicted phases of these elements, in the same method. Most of those were relaxed by a learned potential and then loosely by DFT, which in a few left the potential's cell as it was.", "The energies of the metals with a U, and of O₂, F₂ and Cl₂, each have a shift that is fitted to measured formation enthalpies.", "The formation energy leaves out zero-point energy, which matters with so much hydrogen.", "A label such as H1 counts that element's sites, in the structure's order.", "The formation energy is relative to bcc Na, Co's fitted energy, H₂ molecules, orthorhombic S₈ and O₂'s fitted energy.", "Our list of phases has no other structure of this formula, so none was compared.", "In our tests on oxides, the gap in r²SCAN with a U missed measured ones by 0.5 eV on average, and was about as often too wide as too narrow.", "r²SCAN+U can choose the wrong magnetic order, or give one to a crystal that really has none."], "caution": "Some of these results are doubtful; see the notes after them.", "values": {"formation_energy_eV_per_atom": -1.491, "energy_above_hull_meV_per_atom": 0, "band_gap_eV": 3.98, "gap_is_direct": false, "least_direct_gap_eV": 4.0, "density_g_per_cm3": 2.5, "volume_Å3_per_atom": 9.81, "magnetic_order": "ferromagnetic", "kind_of_order_is_decided_in_this_method": false, "net_moment_μB_per_formula_unit": 3.0, "dimensions_of_bonding": 3, "is_polar": false, "nearest_neighbours_Å": {"H–O": 0.98, "S–O": 1.47, "Co–O": 2.09, "Na–O": 2.35}, "neighbours": {"Na": "6 O at 2.35 to 2.56 Å [NaO₆ octahedron, angles 75 to 112°]", "Co": "6 O (2 at 2.09, 2 at 2.10 and 2 at 2.12 Å) [CoO₆ octahedron]", "H1 and H2": "1 O at 0.98 to 0.99 Å, facing 1 O at 1.73 to 1.74 Å (O–H···O 165 to 170°)", "H3 and H4": "1 O at 0.98 Å, facing 1 O at 1.86 to 1.88 Å (O–H···O 160 to 161°)", "S": "4 O (1 at 1.47, 1 at 1.48 and 2 at 1.49 Å)", "O1 and O2": "2 H at 0.98 to 0.99 Å (103 to 107° apart), 1 Co at 2.09 to 2.12 Å and 1 Na at 2.38 to 2.56 Å", "O3": "1 S at 1.47 Å and 2 Na at 2.35 and 2.40 Å", "O4": "1 S at 1.48 Å and 1 Co at 2.10 Å (S–O–Co 135°)", "O5 and O6": "1 S at 1.49 Å and 1 Na at 2.40 to 2.41 Å"}, "shortest_distances_of_other_pairs_Å": {"Na–Na": 3.69, "Na–Co": 3.91}, "lowest_mixture_of_other_formulas": [{"formula": "CoSO4·6H2O", "space_group": "C2/c", "share_of_atoms": 0.576, "formation_energy_eV_per_atom": -1.221, "structure_is_from": "the Materials Project"}, {"formula": "Na2SO4", "space_group": "Fddd", "share_of_atoms": 0.28, "formation_energy_eV_per_atom": -2.054, "structure_is_from": "the Materials Project"}, {"formula": "CoSO4·H2O", "space_group": "C2/c", "share_of_atoms": 0.144, "formation_energy_eV_per_atom": -1.431, "structure_is_from": "the Materials Project"}], "energy_above_that_mixture_meV_per_atom": -6}, "structure": {"cell": {"a": 5.488, "b": 8.204, "c": 11.06, "beta": 99.76}, "sites": [["Na", "4e", 0.1213, 0.0737, 0.364], ["Co", "2a", 0, 0, 0], ["H", "4e", 0.2233, 0.6404, 0.3419], ["H", "4e", 0.2331, 0.0498, 0.8175], ["H", "4e", 0.2405, 0.7221, 0.0125], ["H", "4e", 0.3282, 0.6967, 0.6373], ["S", "4e", 0.3754, 0.213, 0.6368], ["O", "4e", 0.1238, 0.54, 0.3336], ["O", "4e", 0.1794, 0.715, 0.5764], ["O", "4e", 0.208, 0.0855, 0.5791], ["O", "4e", 0.3211, 0.1284, 0.0736], ["O", "4e", 0.3554, 0.2289, 0.7693], ["O", "4e", 0.3624, 0.6707, 0.8701]], "relaxed_in": "r²SCAN+U (U = 2.3 eV on Co)", "before_relaxation": {"source": "a calculated one from the Materials Project", "space_group": "P2_1/c", "cell": {"a": 5.58, "b": 8.367, "c": 11.184, "beta": 99.75}, "sites": [["Na", "4e", 0.1207, 0.0709, 0.3615], ["Co", "2a", 0, 0, 0], ["H", "4e", 0.2312, 0.6352, 0.3456], ["H", "4e", 0.2359, 0.0546, 0.8187], ["H", "4e", 0.2423, 0.7257, 0.0137], ["H", "4e", 0.328, 0.6977, 0.6398], ["S", "4e", 0.3739, 0.2138, 0.6359], ["O", "4e", 0.1311, 0.5358, 0.3377], ["O", "4e", 0.1795, 0.7156, 0.5789], ["O", "4e", 0.2128, 0.0865, 0.5773], ["O", "4e", 0.3127, 0.1282, 0.0767], ["O", "4e", 0.3569, 0.2243, 0.7688], ["O", "4e", 0.3648, 0.6783, 0.873]]}}, "notes_on_the_results": {"notes": ["The lowest orders that were compared lie within 1 meV per magnetic atom of each other, so in this method the crystal would order only below about 10 K, if at all, unless other pairs of spins couple more strongly.", "Through its 6 O, Na shares an edge with 1 Na, and corners with 2 Co and 4 S. Through its 6 O, Co shares corners with 4 Na and 2 S. Through its 4 O, S shares corners with 4 Na and 1 Co.", "The relaxed crystal is itself among the listed phases, one from the Materials Project, and the Materials Project or the COD lists a sample in its space group.", "The magnetic order is undecided, since the lowest states are too close to rank with confidence.", "Occupations of the d shells' natural orbitals, out of 1 for each spin, with U = 2.3 eV on Co: Co, majority 1.00 × 4, 0.99 and minority 1.00 × 2, 0.10 × 2, 0.03.", "The electrons with a U may settle in several states, and this is the lowest that a search found in this cell.", "The band gap is indirect, from Γ to the zone-boundary point k = (0.5, 0, 0). Both edges of the gap belong to the minority spin. The least direct gap within one spin lies at Γ. Here k is in the reciprocal axes of the conventional cell."]}, "run_times": {"relaxation_and_ground_state": ["The learned potential PET-OMat, first guess at the structure, which DFT may not use (50 atoms): 16 s on 4 vCPUs (AMD EPYC).", "r²SCAN+U single point, 16 runs: from 9 s (50 atoms, 12 k-points, spin-polarised, light settings) to 67 s (50 atoms, 84 k-points, spin-polarised) on 16 vCPUs (AMD EPYC), summing to 6.5 min.", "r²SCAN+U search for the lowest filling of the orbitals, 2 runs (50 atoms, 6 k-points, spin-polarised, light settings): 41 s to 8.0 min each on 4 vCPUs (AMD EPYC).", "r²SCAN+U relaxation (50 atoms, 24 k-points, spin-polarised, 7 steps): 33 s on 16 vCPUs (AMD EPYC).", "r²SCAN+U single point with band energies, 2 runs (50 atoms, 84 k-points, spin-polarised): 40 s (bands at 10 k-points) and 85 s (bands at 76 k-points) on 16 vCPUs (AMD EPYC).", "Together these used 3.0 vCPU-hours."]}}